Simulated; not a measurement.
{"formula": "CaZnGe2O6", "space_group": "C2/c", "property": "point defect", "of": {"defect": "Zn vacancy"}, "method": {"name": "DD-RSH-CAM supercell at one k-point, with the atoms held where r²SCAN left them after a search in PBEsol, and corrected for its size", "program": "VASP 6.6.1, with our DFT code for the band gap and the permittivities, and pydefect 0.10.1 for the correction"}, "notes": ["Charges from +4 to −2 were calculated, in a supercell of 80 atoms whose images lie 10.2 Å apart. There, at one mean-value k-point, away from Γ, VASP relaxed 39 defect structures with PBEsol, and then, with r²SCAN, the best at each charge that the defect held. A relaxation stops, often at its first step in the second functional, once it is predicted to gain under 4 meV more in the first or 8 meV in the second, and that gain is counted. One that runs out of steps may have up to 50 meV left. The size correction (after Kumagai and Oba) uses a static permittivity of 9.9 to 10.4 by axis.", "Only the nearest neighbours are listed, so longer bonds may be left out.", "In our tests on nine oxides of Zn, Cd or main-group metals, DD-RSH-CAM's gap was always wider than the measured one, by 0.7 eV on average. So this gap may be too wide, and levels may lie nearer one edge or both than is given.", "The remaining notes are on the crystal's structure and ground state.", "The gap in r²SCAN is typically 20 to 30% too narrow, by our tests."], "caution": "Some of these results are doubtful; see the notes after them.", "structure": {"cell": {"a": 10.173, "b": 8.958, "c": 5.434, "beta": 105.26}, "sites": [["Ca", "4e", 0, 0.1956, 0.25], ["Zn", "4e", 0, 0.5916, 0.25], ["Ge", "8f", 0.2157, 0.0986, 0.7732], ["O", "8f", 0.1085, 0.4076, 0.1343], ["O", "8f", 0.1372, 0.2631, 0.6564], ["O", "8f", 0.1413, 0.0294, 0.0153]], "relaxed_in": "r²SCAN", "starting_structure": "a measured one from the Crystallography Open Database"}, "values": {"host_band_gap_eV": 6.35, "stable_charges": null, "transition_levels": [{"charges": "+3/+1", "above_valence_band_eV": null, "below_conduction_band_eV": null}, {"charges": "+1/-2", "above_valence_band_eV": null, "below_conduction_band_eV": null}]}, "ground_state": {"method": "r²SCAN", "program": "our DFT code", "energy_above_hull_meV_per_atom": 10, "magnetic_order": "none"}, "notes_on_the_results": {"notes": ["VASP then ran DD-RSH-CAM on eight of the defect's structures and on the perfect cell, with the atoms held. Those are the states that were stable in r²SCAN or might become so, and the hybrid hasn't tested any other charge. The valence-band top is the perfect cell's highest level, moved by r²SCAN's step from its k-point to the true top, and the gap of 6.3 eV is DD-RSH-CAM's by our DFT code. DD-RSH-CAM's share of exact exchange falls from 100% at short range to 29% at long range, which is the inverse of the crystal's electronic permittivity, and is half way between at 0.3 Å.", "The study in r²SCAN has these doubts. The closed shell at a charge of 0 came out unstable beside a stable open one, from whose structure it wasn't started. So a lower form or spin of it may have been missed, and its energy and levels aren't settled. With the Fermi level at the valence-band top, Ge on Zn's site and a distant vacancy of Ge together cost 3.1 eV less, so there this vacancy may turn into such a pair. With the Fermi level at the conduction-band bottom, Ca on Zn's site and a distant vacancy of Ca together cost 0.6 eV less, so there this vacancy may turn into such a pair. By this method a hole also traps itself in the perfect crystal, by 0.47 eV, so no more than the rest of its depth binds it to the defect. The hybrid ran only on its structures, so a level beside a charge of 0 isn't settled here either.", "At a charge of +2 it was run only without spin, between two states that have spin. So a lower state there may have been missed, and the level that skips it isn't settled.", "As the Fermi level rises through the gap, the defect's charge seems to go from +3 to +1, then −2. (+3/+1) isn't settled, and came out 2.12 eV above the valence-band top and 4.23 eV below the conduction-band bottom. It takes more than one electron at once, but there the charge +2 lies 0.05 eV higher, so near that a negative U isn't shown. (+1/−2) isn't settled, and came out 2.85 eV above the valence-band top and 3.50 eV below the conduction-band bottom. It takes more than one electron at once (negative U), and there the charge 0 lies 0.18 eV higher and −1 lies 0.01 eV higher.", "Counting from the valence-band top, the study from r²SCAN's energies, in HSE06's gap of 4.5 eV, has (+3/+2) at 0.77 eV; (+2/+1) at 1.01 eV; (+1/−1) unsettled at 1.21 eV; (−1/−2) at 1.68 eV. That puts (+3/+2) 3.73 eV, (+2/+1) 3.49 eV and (−1/−2) 2.83 eV below HSE06's conduction-band bottom. That study's energy at a charge of −1 isn't plain r²SCAN's, whose self-interaction tends to spread a carrier. The trapped hole's energy is taken from its orbital, as calculated in the same structure without that carrier. Not all of that study's levels are settled.", "At a charge of −2, its 6 nearest O (at first 2.07 to 2.17 Å away) move about 0.15 Å outwards. At a charge of +1, with one unpaired electron and 78% of the atoms' spin on one O, one O atom nearby moves 1.7 Å, and then has 1 O at 1.37 Å. At a charge of +3, with one unpaired electron and 87% of the atoms' spin on two O, one O atom nearby moves 1.5 Å, and then has 1 O at 1.25 Å, while one other O atom moves 1.3 Å towards the site, and 3 atoms have between them formed 2 O–O bonds of 1.25 to 1.56 Å.", "At a charge of +2, DD-RSH-CAM leaves a force of 3.0 eV/Å, net of any in the perfect cell, on an atom of a localised state that misses being stable by 0.05 eV, so that state might gain up to some tenths of an eV by relaxing. With self-interaction taken out, the study in r²SCAN traps a hole 1.68 eV from the valence-band top, at a charge of −1. Methods can differ by half an eV or more on such a carrier, even on one structure.", "At a charge of +2 at least one starting structure didn't settle, or rearranged the whole cell, and is left out. At a charge of 0 or above, the vacancy's holes can bond the anions around it in many ways. So further starting structures brought those anions together, or moved one towards the empty site. The most promising new structures, if any, were also relaxed in r²SCAN, and count where it finds them clearly lower. A still lower one isn't ruled out."], "on_the_method": {"known_error": "This sort of defect wasn't checked systematically, but donors' levels deeper than 0.1 eV were 0.4 eV from measured ones on average, and anion vacancies' 0.2 eV."}}, "run_times": {"this_property": ["Our DFT code, r²SCAN DFPT permittivity and Born charges with their ground state (20 atoms, 45 k-points, further k-points of its own for the field's response): 22 s on 16 vCPUs (AMD EPYC).", "Our DFT code, RPA@r²SCAN dielectric matrix at one q-point with its ground state (20 atoms, 2 k-points, 996 empty bands, 150 eV screening cutoff): 33 s on 16 vCPUs (Intel Xeon).", "Our DFT code, DD-RSH-CAM single point (20 atoms, 30 k-points): 37 s on 16 vCPUs (AMD EPYC).", "Our DFT code, DD-RSH-CAM's screened stand-in single point with band energies (20 atoms, 30 k-points, bands at 1 k-point): 95 s on 16 vCPUs (Intel Xeon).", "Our DFT code, r²SCAN single point (20 atoms, 45 k-points): 20 s on 4 vCPUs (Intel Xeon Platinum 8488C).", "Our DFT code, HSE06 single point with band energies (20 atoms, 30 k-points, bands at 1 k-point): 74 s on 16 vCPUs (Intel Xeon).", "Our DFT code, r²SCAN single point with band energies (20 atoms, 90 k-points, bands at 4 k-points): 11 s on 4 vCPUs (AMD EPYC).", "Our DFT code, r²SCAN DFPT Γ-point phonons, permittivity and Born charges with their ground state (20 atoms, 45 k-points, further k-points of its own for the field's response): 44 s on 16 vCPUs (AMD EPYC).", "pydefect, finite-size charge corrections, 46 runs: 1 to 7 s each on 4 vCPUs, summing to 1.7 min.", "Its runs, timed or not, include those on the perfect crystal, and the semilocal search for the defect's structures."]}}